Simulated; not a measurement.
{"subject": "Segregation of C in place of Si to the coincidence interface of C54 TiSi2(001) with bcc Ta(110)", "series": ["Guests in place of Si at the coincidence interface of C54 TiSi2(001) with bcc Ta(110), in which the guest changes", "C in place of Si at the interfaces of TiSi2 (C54), in which the other material or the faces that meet changes"], "method": "Plane-wave PAW r²SCAN, at a cutoff of 390 eV, with no spin–orbit coupling, zero-point energy or entropy. The periodic cell has 168 sites and one guest for every 1.18 nm² of the interface, 8.2 Å from its images. Its size is fixed, and its second interface, whose atoms are held, is 13.0 Å away across the TiSi2. The learned potential PET-MAD proposed forms at the interface from 108 starts. r²SCAN relaxed 8 of those forms, mostly the likeliest to be lowest. The perfect crystal, in a cell of 96 sites, was searched likewise. Throughout, the perfect crystal included, the guest replaces one Si atom. It may prefer another sort of site, which isn't compared here. A guest beside a vacancy wasn't tried, and a large one may lie lower there. Nor was it tried on the sites of the Ta or inside that, where it may lie lower. Relaxations ran to 0.015 eV/Å, looser than the program's default, on 3 k-points with a Gaussian smearing of 0.25 eV. Each energy is a single point on 22 k-points, at a smearing of 0.15 eV, with a search for lower electronic states, extrapolated to no smearing. In those the program solves a few k-points and interpolates to the rest, which isn't its default, and the search's trials take a coarser mesh. The other cells' meshes are about as dense. The other methods are such single points on r²SCAN's lowest structures, scaled to their own volume of TiSi2: PBEsol (390 eV, lengths × 0.996) and RPBE (390 eV, lengths × 1.0114). Neighbours are an element's atoms up to 1.25 times as far as its nearest. A segregation energy is a form's energy less that of the guest's lowest form in the perfect crystal, so a negative one means that the interface binds it. Whether the guest would dissolve or precipitate isn't tested.", "known_errors": "In our tests on 6 cases at interfaces, twice the area moved the lowest segregation energy by 0.04 eV on average (8% of the mean size, and at most 0.11 eV), and the change in the work of separation by 0.07 eV on average (8% of the mean size, and at most 0.18 eV). Harder searches on other potentials found a form over 0.05 eV lower, in the bulk or at the interface, in none of 20 random cases, and on the faces in 4 of 20. None of those tests had a compound wire or SiO2. ", "lab_check": "Too few measurements could be compared to pass or fail our segregation energies at interfaces. Against the only one, a loosely measured enthalpy at Al's interface with Al₂O₃, r²SCAN bound the guest too weakly, by 57% of the measured size.", "clean_interface": {"method": "r²SCAN", "surface_cells_of_wire_and_partner": [6, 15], "angle_between_their_shortest_lattice_vectors_deg": 10.7, "wire_strain_percent": 0, "partner_principal_strains_percent": [1.6, 0.2], "wire_thickness_A": 13.0, "partner_thickness_A": 9.3, "wire_atoms_in_a_full_layer": 18, "wire_atoms_added_at_the_interface": 0, "wires_outer_layers": [{"atoms": 18, "spacing_from_the_partners_first_layer_A": 2.25}], "pairs_across_the_interface": {"Si-Ta": {"shortest_A": 2.52, "within_3.37_A": {"pairs_per_nm2": 28.8, "mean_A": 2.77}}, "Ti-Ta": {"shortest_A": 2.63, "within_3.96_A": {"pairs_per_nm2": 22.9, "mean_A": 3.26}}}, "work_of_separation_J_m2": 3.99, "work_of_adhesion_against_a_perfect_face_J_m2": 3.99, "work_of_parting_one_layer_within_the_wire_J_m2": 2.99, "found_by": "learned potentials' searches over translations and the number of the wire's formula units, with the lowest forms relaxed in r²SCAN. The orientation and termination were chosen, and the interface was kept sharp."}, "doubts": ["Some of these results are doubtful; see the notes after them."], "in_the_perfect_crystal": [{"form": "off its site, with one Si site left empty 1.7 Å away", "r²SCAN": {"site_without_the_guest": {"neighbours": "5 Si at a mean 2.66 Å and 5 Ti at a mean 2.67 Å", "Voronoi_volume_A3": 13.9}, "guest_off_that_site_A": 1.73, "guest_to_neighbours_A": {"Si": [1.92, 1.92, 1.93], "Ti": [2.47, 2.55, 2.57, 2.61]}, "guest_Voronoi_volume_A3": 11.7, "largest_move_of_the_host_A": 0.23, "guest_Bader_charge_e": -2.54}}], "at_the_interface": [{"form": "in place of Si, 1.1 Å from the plane, towards the Ta (the tightest site)", "such_places_per_nm2": 0.85, "note": "The guest has parted from the site that it emptied or the atom that it pushed out, so this is two defects.", "r²SCAN": {"site_without_the_guest": {"neighbours": "5 Si at a mean 2.56 Å, 4 Ti at a mean 2.69 Å and 1 Ta at a mean 2.52 Å", "Voronoi_volume_A3": 12.9}, "guest_off_that_site_A": 4.75, "guest_to_neighbours_A": {"Ta": [2.04, 2.09, 2.21, 2.23, 2.26], "Ti": [2.27]}, "guest_Voronoi_volume_A3": 10.4, "largest_move_of_the_host_A": 0.47, "guest_Bader_charge_e": -1.95, "segregation_energy_eV": -3.37}}, {"form": "in place of Si, 0.3 Å from the plane", "such_places_per_nm2": 0.85, "r²SCAN": {"site_without_the_guest": {"neighbours": "4 Si at a mean 2.76 Å, 4 Ti at a mean 2.68 Å and 3 Ta at a mean 2.83 Å", "Voronoi_volume_A3": 14.7}, "guest_off_that_site_A": 1.06, "guest_to_neighbours_A": {"Si": [1.97], "Ti": [2.11, 2.28, 2.48], "Ta": [2.24, 2.24, 2.31]}, "guest_Voronoi_volume_A3": 10.2, "largest_move_of_the_host_A": 1.69, "guest_Bader_charge_e": -2.13, "segregation_energy_eV": -2.4}}, {"form": "off its site, 0.1 Å from the plane, with one Si site (the tightest) left empty 2.2 Å away", "such_places_per_nm2": 0.85, "r²SCAN": {"site_without_the_guest": {"neighbours": "5 Si at a mean 2.56 Å, 4 Ti at a mean 2.69 Å and 1 Ta at a mean 2.52 Å", "Voronoi_volume_A3": 12.9}, "guest_off_that_site_A": 2.24, "guest_to_neighbours_A": {"Si": [1.9, 2.07], "Ti": [2.05], "Ta": [2.12, 2.17, 2.39]}, "guest_Voronoi_volume_A3": 10.0, "largest_move_of_the_host_A": 0.48, "guest_Bader_charge_e": -2.29, "segregation_energy_eV": -2.3}}, {"form": "in place of Si, 0.2 Å from the plane", "such_places_per_nm2": 0.85, "r²SCAN": {"site_without_the_guest": {"neighbours": "4 Si at a mean 2.78 Å, 3 Ta at a mean 2.75 Å and 4 Ti at a mean 2.68 Å", "Voronoi_volume_A3": 14.7}, "guest_off_that_site_A": 0.91, "guest_to_neighbours_A": {"Ti": [2.02, 2.18], "Ta": [2.1, 2.2, 2.32]}, "guest_Voronoi_volume_A3": 11.2, "largest_move_of_the_host_A": 1.83, "guest_Bader_charge_e": -1.89, "segregation_energy_eV": -2.2}}, {"form": "in place of Si, 1.6 Å from the plane", "such_places_per_nm2": 0.85, "r²SCAN": {"site_without_the_guest": {"neighbours": "5 Si at a mean 2.55 Å, 4 Ti at a mean 2.70 Å and 1 Ta at a mean 2.53 Å", "Voronoi_volume_A3": 12.9}, "guest_off_that_site_A": 0.54, "guest_to_neighbours_A": {"Si": [1.97, 1.98], "Ta": [2.23], "Ti": [2.34, 2.39, 2.44]}, "guest_Voronoi_volume_A3": 10.7, "largest_move_of_the_host_A": 0.38, "guest_Bader_charge_e": -2.08, "segregation_energy_eV": -1.98}}, {"form": "off its site, on the plane, with one Si site left empty 2.6 Å away", "such_places_per_nm2": 0.85, "r²SCAN": {"site_without_the_guest": {"neighbours": "4 Si at a mean 2.73 Å, 3 Ta at a mean 2.64 Å and 2 Ti at a mean 2.75 Å", "Voronoi_volume_A3": 15.7}, "guest_off_that_site_A": 2.61, "guest_to_neighbours_A": {"Si": [1.84], "Ta": [2.06, 2.09, 2.21], "Ti": [2.06]}, "guest_Voronoi_volume_A3": 11.5, "largest_move_of_the_host_A": 0.17, "guest_Bader_charge_e": -2.16, "segregation_energy_eV": -1.91}}, {"form": "in place of Si, 0.4 Å from the plane (the roomiest site)", "such_places_per_nm2": 0.85, "r²SCAN": {"site_without_the_guest": {"neighbours": "3 Ta at a mean 2.74 Å, 4 Ti at a mean 2.79 Å and 6 Si at a mean 3.12 Å", "Voronoi_volume_A3": 16.3}, "guest_off_that_site_A": 0.98, "guest_to_neighbours_A": {"Ti": [2.18, 2.24], "Ta": [2.19, 2.23, 2.25]}, "guest_Voronoi_volume_A3": 13.9, "largest_move_of_the_host_A": 0.59, "guest_Bader_charge_e": -1.79, "segregation_energy_eV": -1.5}}], "lowest_form": {"segregation_energy_eV": {"r²SCAN": -2.4, "PBEsol": -2.52, "RPBE": -2.35}, "agreement": "The methods agree on the sign. In r²SCAN, PBEsol and RPBE the interface binds the guest. They span 0.17 eV, or 7% of the largest."}, "cohesion": {"method": "The cell is parted between its two materials by 13 Å of vacuum, with a dipole correction, and relaxed. The change in the work of separation is the guest's energy on the faces less that in its lowest form at the interface (Rice and Wang's measure), so a positive one strengthens it and a negative one embrittles it. This is ideal brittle parting, with no plasticity, and it matters only as far as the guest gathers there. r²SCAN relaxed 4 of the potential's forms on the faces. The two materials stay joined at the cell's second interface.", "lab_check": "This sort missed its lab check, of the sign of a guest's effect on adhesion. With the guest in the lowest form that counted on either face, r²SCAN (in some cases r²SCAN+rVV10) had the right sign in 12 of 13 cases where it lowers a measured adhesion, and in 6 of 11 where it raises one (3 of 11 before we found values on oxides' faces unsound, and stopped counting them). With the guest kept on the wire's face those were 9 of 13 and 9 of 11. Most of the measurements are loose, and a bare face can be far more reactive than a real one.", "with_the_guest_on_the_face_of_the_wire": {"form": "in place of Si, 0.3 Å beneath the outermost plane of the face of TiSi2, though open to the vacuum", "r²SCAN": {"site_without_the_guest": {"neighbours": "1 Si at a mean 2.33 Å and 4 Ti at a mean 2.63 Å"}, "guest_off_that_site_A": 0.9, "guest_to_neighbours_A": {"Si": [1.8], "Ti": [1.99, 2.2, 2.22, 2.35]}, "largest_move_of_the_host_A": 1.06, "guest_Bader_charge_e": -2.28, "change_in_work_function_eV": -0.06, "segregation_energy_eV": -3.15}, "change_in_work_of_separation_eV_per_guest": {"r²SCAN": -0.75, "PBEsol": -0.66, "RPBE": -0.71}}, "with_the_guest_on_the_face_of_the_other_material": {"form": "0.3 Å beyond the outermost plane of the face of Ta, with one Si site left empty on the other face", "r²SCAN": {"site_without_the_guest": {"neighbours": "4 Si at a mean 2.67 Å and 4 Ti at a mean 2.67 Å"}, "guest_to_neighbours_A": {"Ta": [2.07, 2.07, 2.22, 2.22, 2.44]}, "largest_move_of_the_host_A": 0.77, "guest_Bader_charge_e": -1.85, "change_in_work_function_eV": -0.03, "segregation_energy_eV": -3.83}}, "notes_on_the_results": {"doubts": ["The clean TiSi2 parts more easily within itself, so this isn't where the joint would break, and its own atoms may also gain by staying on the other face."]}}, "structure": {"about": "The lowest form at the interface, relaxed in r²SCAN, in Å, from the guest outwards. The interface is normal to z.", "cell": [[7.115, 4.132, 0.0], [-7.2, 12.397, 0.0], [-0.696, -0.147, 22.299]], "atoms": "C 0.00 0.00 0.00; Si 1.25 0.87 -1.24; Ti -1.52 -1.10 -0.96; Ta -1.54 0.69 1.47; Ta 1.39 1.16 1.33; Ti 1.38 -1.60 -0.86; Ta -0.03 -1.74 1.53; Ti -0.92 2.09 -0.95; Si 0.16 -1.13 -3.05; Si -3.25 0.91 -0.72; Si -0.51 -3.44 -0.43; Si 0.18 1.57 -3.17; Ta 2.92 -1.45 1.49; Si 3.59 0.05 -0.51; Si 1.61 3.23 -0.64; Ti -2.17 0.24 -3.15; Ta 0.67 -0.26 3.82; Ta -2.83 -2.39 1.42; Ta -0.05 3.70 1.46; Ti 2.70 0.10 -3.04; Ta -0.81 2.18 3.78; Ta -2.22 -0.87 3.77; Si -2.17 -2.49 -3.05; Ta -2.94 3.19 1.26; Ta -4.35 0.09 1.46; Ta 1.42 -4.23 1.39; Si 2.62 -2.53 -2.96; Si -2.11 2.88 -3.17; Si 2.77 -3.82 -0.87; Si 2.67 2.80 -2.86; Si -3.29 3.40 -1.23; Ti 0.21 -3.87 -2.98; Si -1.20 4.77 -0.72; Ta 2.04 2.69 3.78; Ta -0.76 -3.31 3.83; Ta 2.07 -2.76 3.82; Ta 3.51 0.27 3.78; Ti 0.24 4.27 -2.93; Ti 0.24 0.17 -5.22; Ta -1.41 -4.87 1.50; Ta -3.64 1.60 3.74; Si -4.51 1.55 -2.99; Si 5.12 -2.36 -0.43; Si 0.28 -2.55 -5.13; Si -2.13 -1.26 -5.19; Si 5.02 -1.31 -2.74; Ti 0.65 -5.76 -0.91; Si -2.11 1.55 -5.26; Si 2.60 -1.26 -5.13; Ta 4.28 -3.90 1.45; Si 2.65 1.54 -5.11; Si 0.22 2.97 -5.17; Ti -5.77 1.84 -0.83; Ta -1.57 0.68 6.06; Ta -0.08 -1.77 6.10; Ta -2.24 4.64 3.77; Ta 1.31 1.23 6.14; Ta 0.59 5.15 3.83; Ta -1.50 6.12 1.49; Ta -5.80 2.67 1.67; Si 2.49 -5.39 -2.91; Ta 4.94 -2.22 3.81; Si -2.19 5.65 -2.97; Ti -4.49 0.14 -5.09; Ti -2.09 -4.02 -5.06; Ta 2.76 -1.23 6.14; Ti 4.90 -3.99 -2.77; Si -5.35 4.36 -0.34; Ta 0.67 -5.76 3.80; Ti 2.63 -3.98 -5.07; Ti -4.71 4.32 -2.99; Ti -2.15 4.33 -5.18; Ta -0.15 3.68 6.09; Ti -3.42 6.19 -0.80; Ta -2.98 -2.37 6.09; Ta 3.56 -5.20 3.84; Si 0.18 -6.67 -3.15; Ta -4.44 5.67 1.68; Si 1.53 -0.51 -7.24; Si 0.25 -5.34 -5.17; Ta -2.98 3.13 6.06; Ta -0.07 -7.30 1.47; Si -4.57 2.91 -5.15; Si -0.96 0.85 -7.37; Ta -4.42 0.06 6.10; Ta 1.37 -4.21 6.12; Ta -5.08 4.10 3.82; Si 0.07 7.02 -2.86; Si 5.08 -2.62 -5.01; Ti -0.89 -1.91 -7.32; Si 0.25 5.70 -5.07; Ti 1.46 2.22 -7.24; Si -0.97 7.64 -0.57; Ta -1.48 -4.82 6.09; Si -3.28 -0.48 -7.25; Si 1.44 -3.35 -7.24; Si 3.82 0.82 -7.19; Si -0.91 3.63 -7.32; Ta 4.23 -3.71 6.11; Ti -3.33 2.26 -7.32; Ti 3.86 -1.92 -7.20; Ta 0.50 -0.18 8.48; Ta -0.83 7.70 3.81; Si -0.87 -4.65 -7.29; Ta -2.35 -0.90 8.35; Ta -1.01 2.21 8.40; Ta -5.86 2.54 6.05; Ta -1.56 6.17 6.11; Si 2.68 -6.69 -5.14; Si 1.38 4.99 -7.21; Si 4.98 -5.36 -5.07; Ta -0.78 -3.22 8.36; Ta 3.49 0.19 8.48; Ta 1.88 2.71 8.61; Ta 2.10 -2.71 8.61; Ta -3.79 1.62 8.43; Ta -4.37 5.70 6.05; Si 3.89 -4.66 -7.20; Si -3.40 4.96 -7.31; Ta -0.08 -7.28 6.09; Si 1.46 0.82 -9.36; Si -0.82 -0.50 -9.47; Ti 1.41 -1.90 -9.30; Ti 1.48 -6.06 -7.30; Ti 0.30 -8.14 -5.14; Ti -0.97 6.36 -7.25; Ti -0.88 2.25 -9.51; Ta -2.35 4.60 8.46; Si -5.67 3.64 -7.30; Ta 0.49 5.30 8.41; Ti -3.17 -1.93 -9.29; Ta 5.01 -2.20 8.41; Si -3.27 0.84 -9.45; Si -0.95 -3.33 -9.46; Si 1.47 3.64 -9.30; Si 6.18 -3.31 -7.26; Si 3.89 -0.52 -9.32; Ta 0.67 -5.74 8.43; Ta -5.16 4.14 8.02; Ta 3.51 -5.30 8.41; Si 3.89 -3.32 -9.29; Si 1.53 -4.66 -9.43; Si -0.28 -1.62 10.51; Si -3.23 3.64 -9.51; Si -0.97 5.00 -9.44; Si -0.07 1.40 10.64; Ti 2.00 0.01 10.87; Ti -2.69 0.16 10.75; Si -2.84 -2.50 10.51; Ti -5.63 2.21 -9.41; Si -2.75 2.86 10.51; Ti -0.88 -6.07 -9.48; Si 4.08 -1.38 10.66; Ti -0.36 4.04 10.78; Ta -0.85 7.81 8.48; Ti -0.43 -4.27 10.76; Si 1.98 -2.78 11.10; Si 2.03 2.80 11.10; Ti 3.88 -6.02 -9.42; Si -5.14 1.30 10.65; Si 2.02 -5.41 10.64; Si 1.47 -7.44 -9.52; Si 6.33 -4.67 -9.42; Ti 4.36 -4.02 10.78; Si -2.84 5.69 10.71; Ti -5.16 4.14 10.64; Si -0.36 -6.98 10.52; Si -0.36 6.73 10.72"}, "notes_on_the_results": {"doubts": ["A form at the interface that relaxed about 0.7 eV lower isn't counted, since in it the guest or a host's atom moved to the other element's site.", "A form at the interface that relaxed about 1.0 eV lower isn't counted, since in it the guest and another defect lie apart."]}, "run_times": ["relaxations with the learned potential PET-MAD, which propose the guest's sites, 3 runs (96 to 168 atoms): 109 to 919 s each on 16 vCPUs (AMD EPYC, Intel Xeon).", "r²SCAN relaxation, 28 runs (96 to 168 atoms): 55 to 2,366 s each on 8 vCPUs (AMD EPYC, Intel Xeon).", "r²SCAN single point, with a search for lower electronic states, in the DFT code, 2 runs (96 atoms): 425 to 1,878 s each on 8 vCPUs (AMD EPYC, Intel Xeon).", "PBEsol stresses of the perfect crystal, for its lattice, in the DFT code (6 atoms): 76 s on 16 vCPUs (AMD EPYC).", "PBEsol single point, with a search for lower electronic states, in the DFT code, 2 runs (96 atoms): 196 to 518 s each on 8 vCPUs (AMD EPYC, Intel Xeon).", "RPBE stresses of the perfect crystal, for its lattice, in the DFT code (6 atoms): 59 s on 16 vCPUs (AMD EPYC).", "RPBE single point, with a search for lower electronic states, in the DFT code, 2 runs (96 atoms): 189 to 247 s each on 8 vCPUs (AMD EPYC).", "r²SCAN single point, with a search for lower electronic states, in the DFT code, 9 runs (168 atoms): 686 to 2,492 s each on 16 vCPUs (AMD EPYC, AMD EPYC 9755, Intel Xeon).", "PBEsol single point, with a search for lower electronic states, in the DFT code, 3 runs (168 atoms): 28 to 43 s each on one H100.", "PBEsol single point, with a search for lower electronic states, in the DFT code, 2 runs (168 atoms): 221 to 727 s each on 16 vCPUs (AMD EPYC).", "RPBE single point, with a search for lower electronic states, in the DFT code, 3 runs (168 atoms): 33 to 42 s each on one H100.", "RPBE single point, with a search for lower electronic states, in the DFT code, 2 runs (168 atoms): 1,004 to 1,167 s each on 16 vCPUs (Intel Xeon).", "r²SCAN single point, with a search for lower electronic states, in the DFT code, in which at least one calculation stopped for want of memory (168 atoms): 5,669 s on 16 vCPUs (Intel Xeon Platinum 8488C).", "r²SCAN single point, with a search for lower electronic states, in the DFT code (168 atoms): 2,733 s on 32 vCPUs (Intel Xeon).", "r²SCAN single point, with a search for lower electronic states, in the DFT code (168 atoms): 80 s on one H100."]}